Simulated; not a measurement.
{"formula": "Cd2MnPuO6", "space_group": "R-3", "property": "relaxed structure and formation energy", "method": {"name": "r²SCAN+U (U = 1.7 eV on Mn and 1 eV on Pu)", "program": "dft", "known_error": "On 18 oxides and halides of Np and Pu in our tests, each left out of the fit of its elements' energies, it missed measured formation enthalpies by 0.04 eV per atom on average, but, partly against estimated enthalpies, it put some halides 0.05 to 0.27 too low."}, "notes": ["A learned potential took the relaxation's first steps, and DFT finished it. No distortion of lower symmetry was looked for, except any that an order of spins or orbitals brings, so the crystal may be unstable against one.", "The values with spin–orbit coupling rest on a further run, with no atom moved and the spins started along c. All the others leave it out.", "The hull is built from a list of measured and predicted phases of these elements, in the same method. Most of those were relaxed by a learned potential and then loosely by DFT, which in a few left the potential's cell as it was.", "The energies of the metals with a U, and of O₂, F₂ and Cl₂, each have a shift that is fitted to measured formation enthalpies.", "The density takes Pu's mass number as 244.", "The formation energy is relative to hcp Cd, Mn's fitted energy, Pu's fitted energy and O₂'s fitted energy.", "Our list of phases has no other structure of this formula, so none was compared.", "The moments on plutonium are the spins alone, without the orbital moment, which opposes the spin and is usually as large or larger. The real moments on plutonium, and their order, may be quite different, or they may vanish.", "Plutonium has no stable isotope, so this crystal is radioactive.", "The formation energy isn't corrected for spin–orbit coupling.", "In our tests on oxides, the gap in r²SCAN with a U missed measured ones by 0.5 eV on average, and was about as often too wide as too narrow.", "With spin–orbit coupling a gap in r²SCAN+U is usually too narrow, so it needn't be nearer the real one than the gap without.", "r²SCAN+U can choose the wrong magnetic order, or give one to a crystal that really has none."], "caution": "Some of these results are doubtful; see the notes after them.", "structure": {"cell": {"a": 5.467, "c": 14.632}, "sites": [["Cd", "6c", 0, 0, 0.2747], ["Mn", "3a", 0, 0, 0], ["Pu", "3b", 0, 0, 0.5], ["O", "18f", -0.0196, 0.3877, 0.2589]], "relaxed_in": "r²SCAN+U (U = 1.7 eV on Mn and 1 eV on Pu)", "before_relaxation": {"source": "a calculated one from the Alexandria database", "space_group": "R-3", "cell": {"a": 5.649, "c": 14.605}, "sites": [["Cd", "6c", 0, 0, 0.2735], ["Mn", "3a", 0, 0, 0], ["Pu", "3b", 0, 0, 0.5], ["O", "18f", 0.0127, 0.3959, 0.2529]]}}, "values": {"formation_energy_eV_per_atom": -2.079, "energy_above_hull_meV_per_atom": 123, "band_gap_eV": 1.28, "gap_is_direct": false, "least_direct_gap_eV": 1.43, "density_g_per_cm3": 8.15, "volume_Å3_per_atom": 12.62, "magnetic_order": "ferromagnetic", "kind_of_order_is_decided_in_this_method": false, "net_moment_μB_per_formula_unit": 7.0, "band_gap_with_spin_orbit_eV": 1.13, "dimensions_of_bonding": 3, "is_polar": false, "nearest_neighbours_Å": {"Mn–O": 1.92, "Cd–O": 2.19, "Pu–O": 2.22}, "neighbours": {"Cd": "6 O (3 at 2.19 and 3 at 2.63 Å)", "Mn": "6 O at 1.92 Å [MnO₆ octahedron]", "Pu": "6 O at 2.22 Å [PuO₆ octahedron, angles 87 to 93°]", "O": "1 Mn at 1.92 Å, 2 Cd at 2.19 and 2.63 Å and 1 Pu at 2.22 Å"}, "shortest_distances_of_other_pairs_Å": {"Cd–Mn": 3.27, "Cd–Pu": 3.3, "Cd–Cd": 3.59, "Mn–Pu": 3.99}, "lowest_mixture_of_other_formulas": [{"formula": "Cd2Mn3O8", "space_group": "C2/m", "share_of_atoms": 0.433, "formation_energy_eV_per_atom": -1.761, "structure_is_from": "the Materials Project"}, {"formula": "PuO2", "space_group": "Fm-3m", "share_of_atoms": 0.3, "formation_energy_eV_per_atom": -3.613, "structure_is_from": "the Materials Project"}, {"formula": "CdO", "space_group": "Fm-3m", "share_of_atoms": 0.267, "formation_energy_eV_per_atom": -1.331, "structure_is_from": "the Materials Project"}], "energy_above_that_mixture_meV_per_atom": 123}, "notes_on_the_results": {"notes": ["Through its 6 O, Cd shares a face with 1 Pu, edges with 3 Cd and 3 Mn, and corners with 3 Pu. Through its 6 O, Mn shares edges with 6 Cd, and corners with 6 Pu. Through its 6 O, Pu shares faces with 2 Cd, and corners with 6 Cd and 6 Mn.", "The magnetic order is undecided, since the lowest states are too close to rank with confidence.", "The gap depends on the order: in r²SCAN+U and on the same k-points, another state, with opposed spins and no net moment, has a gap that is 0.21 eV wider.", "Occupations of the d and f shells' natural orbitals, out of 1 for each spin, with U = 1.7 eV on Mn and 1 eV on Pu: Mn, majority 0.99 × 3, 0.52 × 2 and minority 0.30 × 2, 0.11, 0.10 × 2; Pu, majority 0.99, 0.98 × 2, 0.97, 0.17 × 2, 0.12 and minority 0.12 × 2, 0.11, 0.05 × 2, 0.04, 0.00. These 5f orbitals are found without spin–orbit coupling, which would mix them, so the real states are combinations of them.", "The electrons with a U may settle in several states, and this is the lowest that a search found in this cell.", "The band gap is indirect, from Γ to the zone-boundary point k = (0, 0.5, 1). Both edges of the gap belong to the majority spin. The least direct gap within one spin lies at Γ. Here k is in the reciprocal axes of the conventional cell."]}, "run_times": {"relaxation_and_ground_state": ["The learned potential PET-OMat, first guess at the structure, which DFT may not use (10 atoms): 6 s on 4 vCPUs (AMD EPYC).", "r²SCAN+U single point, 9 runs (spin-polarised): from 16 s (10 atoms, 50 k-points, light settings) to 71 s (20 atoms, 49 k-points, light settings) on 4 vCPUs (Intel Xeon), summing to 6.0 min.", "r²SCAN+U single point, 8 runs (spin-polarised): from 16 s (10 atoms, 4×4×4 k-mesh) to 3.1 min (20 atoms, 200 k-points) on 16 vCPUs (Intel Xeon), summing to 8.4 min.", "r²SCAN+U search for the lowest filling of the orbitals, 2 runs (10 atoms, 25 k-points, spin-polarised, light settings): 20 to 94 s each on 4 vCPUs (Intel Xeon).", "r²SCAN+U relaxation, 3 runs (spin-polarised): from 73 s (10 atoms, 98 k-points, 8 steps) to 4.7 min (20 atoms, 36 k-points, 9 steps) on 16 vCPUs (Intel Xeon), summing to 8.0 min.", "r²SCAN+U single point with band energies, 2 runs (10 atoms, 400 k-points, spin-polarised): 19 s (bands at 12 k-points) and 35 s (bands at 89 k-points) on 16 vCPUs (Intel Xeon).", "r²SCAN+U single point with band energies (10 atoms, 4×4×4 k-mesh, bands at 13 k-points, spin-polarised): 44 s on 4 vCPUs (Intel Xeon).", "r²SCAN+U+SOC single point with band energies, 2 runs (10 atoms, 4×4×4 k-mesh): 31 s (bands at 13 k-points) and 65 s (with a search for the band edges over many further k-points) on 16 vCPUs (Intel Xeon).", "Together these used 5.6 vCPU-hours."]}}